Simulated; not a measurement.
{"formula": "Y5Sc2", "space_group": "C2/c", "property": "magnetic ground state among collinear orders", "method": {"name": "r²SCAN", "program": "dft", "known_error": "On metals with no moment on V to Ni or in an f shell in our tests, it told rightly whether a magnet has a net moment or is an antiferromagnet in 4 of 7, gave moments to 7 of 18 that have no magnetic order, and made weak magnets' moments several times too large. Its competing phases and elements may have used any of our builds. Put on one zero, their energies agreed within 0.13 meV per atom in nine of ten, but about one magnetic run in fifty ended in another state."}, "notes": ["The moments are spins alone, and a site's is that within a sphere whose radius is about 0.4 of its atom's shortest bond.", "A label such as Y1 counts that element's sites, in the structure's order.", "r²SCAN can give a metal moments that are too large, or that the real one lacks, and can choose the wrong order."], "caution": "Some of these results are doubtful; see the notes after them.", "values": {"magnetic_order": "ferromagnetic", "kind_of_order_is_decided_in_this_method": false, "net_moment_μB_per_formula_unit": 4.7, "magnetisation_T": 0.25, "site_moments_μB": {"Y1": 0.33, "Y2": 0.33, "Y3": 0.37, "Sc": 0.52}, "spin_polarisation_at_fermi_level_percent": -3, "list_of_orders": [{"order": "parallel spins", "energy_meV_per_magnetic_atom": 0}, {"order": "spins opposed in half of the Sc–Y2 pairs at 3.41 Å, half of the Sc–Sc pairs at 3.46 Å, half of the Y1–Y3 pairs at 3.53 Å and half of the Y2–Y2 pairs at 3.67 Å (0.4 μB on Sc)", "energy_meV_per_magnetic_atom": 6.1}, {"order": "spins opposed in none of the Sc–Y2 pairs at 3.41 Å, none of the Sc–Sc pairs at 3.46 Å and all of the Y2–Y2 pairs at 3.67 Å (0.3 μB on only 3/5 of the Y)", "energy_meV_per_magnetic_atom": 8.6}, {"order": "spins opposed in all of the Sc–Y2 pairs at 3.41 Å, all of the Sc–Sc pairs at 3.46 Å and none of the Y2–Y2 pairs at 3.67 Å (0.2 μB on only 3/5 of the Y and 0.4 μB on Sc)", "energy_meV_per_magnetic_atom": 13.0}]}, "structure": {"cell": {"a": 15.632, "b": 6.137, "c": 9.108, "beta": 94.11}, "sites": [["Y", "4e", 0, 0.178, 0.25], ["Y", "8f", 0.1373, 0.1716, 0.9616], ["Y", "8f", 0.216, 0.3395, 0.3219], ["Sc", "8f", 0.0698, 0.3368, 0.6071]], "relaxed_in": "r²SCAN", "starting_structure": "a calculated one from the Alexandria database"}, "ground_state": {"method": "r²SCAN", "program": "dft", "energy_above_hull_meV_per_atom": 30}, "notes_on_the_results": {"notes": ["By their coarse meshes of k-points, the list's energies can be several meV off.", "The polarisation is averaged over about 0.1 eV, and is negative since it favours the minority spin.", "The magnetic order is undecided, since the lowest states are too close to rank with confidence. One of them has opposed spins and no net moment, and the values are for another.", "This is the lowest state found from 33 collinear starts. The list's distances and energies, per Y or Sc atom, are from rougher runs with fewer k-points, on the structure relaxed from parallel spins. With the two compared states relaxed and with the full k-points, the best other state lies 3.5 meV per Y or Sc atom higher. The list leaves out further states, from +13.0 up."]}}